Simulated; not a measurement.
{"formula": "Y2NiIr4Ga3", "space_group": "P-4m2", "property": "Mössbauer parameters", "of": {"nucleus": "193Ir"}, "method": {"name": "r²SCAN", "program": "dft", "known_error": "These runs use the DFT code's usual PAW data, as the ground state did."}, "notes": ["The hyperfine field rests on the calculated magnetic order, leaves out its orbital and dipolar parts, which can be as large, and isn't given as a value. It has hardly been tested at this nucleus, and may be several times off.", "Spin–orbit coupling is left out, which can move the gradients at and beside Ir. In our tests it moved some heavy elements' by next to nothing, and Bi's in Bi₂Se₃ by over half.", "The gradients are those of the magnetic state, whose order, uneven filling of the orbitals or slight distortion can give a site a gradient or an asymmetry that the structure's symmetry forbids.", "The remaining notes are on the crystal's structure and ground state.", "r²SCAN can give a metal moments that are too large, or that the real one lacks, and can choose the wrong order."], "caution": "The crystal's structure or ground state is in some doubt; see the notes after the results.", "values": {"sites": {"Ir1": {"isomer_shift_mm_per_s": -0.08, "quadrupole_splitting_mm_per_s": 3.68, "Vzz_1e21_V_per_m2": 23.8, "asymmetry": 0, "Vzz_axis": "along c", "contact_hyperfine_field_T": null}, "Ir2": {"isomer_shift_mm_per_s": -0.08, "quadrupole_splitting_mm_per_s": 3.67, "Vzz_1e21_V_per_m2": 23.8, "asymmetry": 0, "Vzz_axis": "along c", "contact_hyperfine_field_T": null}, "Ir3": {"isomer_shift_mm_per_s": 1.15, "quadrupole_splitting_mm_per_s": -2.06, "Vzz_1e21_V_per_m2": -13.2, "asymmetry": 0.27, "Vzz_axis": "along c (towards a neighbouring Ga)", "contact_hyperfine_field_T": null}}, "mean_isomer_shift_mm_per_s": 0.54}, "structure": {"cell": {"a": 4.078, "c": 10.462}, "sites": [["Y", "2g", 0, 0.5, 0.2501], ["Ni", "1a", 0, 0, 0], ["Ir", "1c", 0.5, 0.5, 0.5], ["Ir", "1d", 0, 0, 0.5], ["Ir", "2g", 0, 0.5, 0.8656], ["Ga", "1b", 0.5, 0.5, 0], ["Ga", "2g", 0, 0.5, 0.6338]], "relaxed_in": "r²SCAN", "starting_structure": "a calculated one from the Alexandria database"}, "ground_state": {"method": "r²SCAN", "program": "dft", "energy_above_hull_meV_per_atom": 80, "magnetic_order": "ferromagnetic", "kind_of_order_is_decided_in_this_method": false}, "notes_on_the_results": {"notes": ["The parameters are for atoms at rest. Velocities are for the γ ray of 73 keV. The splitting has the sign of eQVzz, for the ground level's tabulated quadrupole moment Q of +751 mb (Stone, IAEA, INDC(NDS)-0833, 2021). A site's number counts its element's sites in the structure's order.", "At Ir1 the calculation gives a contact hyperfine field of +3.9 T, counted as positive along the crystal's net spin moment.", "At Ir2 the calculation gives a contact hyperfine field of +1.1 T, counted as positive along the crystal's net spin moment.", "At Ir3 the calculation gives a contact hyperfine field of +11.3 T, counted as positive along the crystal's net spin moment.", "By Löwdin's projections in the DFT code, Ir1's d orbitals hold 8.11 electrons, and dxy + dx²−y² − (dxz + dyz)/2 − dz² is −0.09, with z along the axis of Vzz; Ir2's d orbitals hold 8.11 electrons, and dxy + dx²−y² − (dxz + dyz)/2 − dz² is −0.11, with z along the axis of Vzz; Ir3's d orbitals hold 8.20 electrons, and dxy + dx²−y² − (dxz + dyz)/2 − dz² is +0.05, with z along the axis of Vzz. These counts move charge from anions to cations, so they compare only between sites with like neighbours, and to about 0.03 electron. A positive imbalance makes Vzz more positive, but uneven p orbitals, which aren't counted, often outweigh it.", "The isomer shift is against Ir metal, from the density at the nucleus by a straight line that is fitted to the measured shifts of 7 sites. So few sites make the known error itself unsure, and five of them are complex ions, which we calculated in salts of our own choice.", "The remaining notes are on the crystal's structure and ground state.", "The magnetic order is undecided, since the lowest states are too close to rank with confidence."]}, "run_times": {"this_property": ["r²SCAN single point with electric field gradients (10 atoms, 2,250 k-points, spin-polarised): 3.9 min on 16 vCPUs (Intel Xeon).", "r²SCAN single point with electric field gradients on a coarser k-mesh as a check (10 atoms, 1,024 k-points, spin-polarised): 5.7 min on 4 vCPUs (Intel Xeon).", "r²SCAN single point (10 atoms, 864 k-points, spin-polarised): 51 s on 16 vCPUs (AMD EPYC).", "Together these used 99 vCPU-minutes."]}}